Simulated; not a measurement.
{"formula": "Rb2Bi2(SeO3)3F2", "space_group": "Cm", "property": "phonon spectrum", "method": {"name": "harmonic phonons by finite displacements in r²SCAN", "program": "The DFT code for the forces and phonopy 4.13 for the interpolation, with our own scripts for the force constants and sums", "known_error": "In our tests of r²SCAN on insulators without moments, the highest optical frequency at Γ, without any longitudinal shift, was typically 1.3% from the measured one (91 crystals) and the entropy at 298 K 1.2% (62), with nine in ten within about 6 and 4%, but one soft polar mode was 30% too low."}, "notes": ["The force constants are from frozen waves at 6 distinct wavevectors, on a superlattice that is at least 11 Å across.", "The LO–TO splitting is from Born charges and ε∞ found by perturbation theory with r²SCAN.", "The optical frequencies at Γ are without the shift of the longitudinal modes.", "The sums over the modes are given whether or not the crystal survives to each temperature, and leave out anharmonicity and thermal expansion.", "An instability between the calculated wavevectors could be missed, as could a weak one to a uniform strain.", "The Debye temperature is that of a Debye spectrum with the same mean frequency, and can lie far from the usual one, which rests on the sound waves.", "The dispersion's lines are in the reciprocal axes of the conventional cell, and run from Γ up to the wave that doubles the primitive cell. A point with * is interpolated, which is least sure for the lowest branches, and can make a real mode imaginary. At ζ = 0 the longitudinal modes have their shift for that direction.", "Wavevectors q are in the reciprocal axes of the conventional cell.", "The vibrations are calculated without spin–orbit coupling, which can shift them with such heavy atoms.", "The remaining notes are on the crystal's structure and ground state.", "With spin–orbit coupling a gap in r²SCAN is usually too narrow, so it needn't be nearer the real one than the gap without."], "structure": {"cell": {"a": 13.189, "b": 5.971, "c": 7.719, "beta": 92.91}, "sites": [["Rb", "2a", 0, 0, 0], ["Rb", "2a", 0.4246, 0, 0.3419], ["Bi", "2a", 0.1151, 0, 0.5226], ["Bi", "2a", 0.7115, 0, 0.1821], ["Se", "2a", 0.3088, 0, 0.8973], ["Se", "2a", 0.6117, 0, 0.7498], ["Se", "2a", 0.8432, 0, 0.5623], ["O", "2a", 0.1878, 0, 0.8135], ["O", "2a", 0.5843, 0, 0.9635], ["O", "2a", 0.9415, 0, 0.4246], ["O", "4b", 0.0378, 0.2849, 0.6683], ["O", "4b", 0.2723, 0.2842, 0.4775], ["O", "4b", 0.3092, 0.2237, 0.0357], ["F", "4b", 0.0973, 0.2522, 0.2669]], "relaxed_in": "r²SCAN", "starting_structure": "a measured one from the Crystallography Open Database"}, "values": {"has_imaginary_modes": false, "highest_frequency_cm-1": 830, "optical_frequencies_at_gamma_cm-1": [49, 65, 69, 72, 72, 79, 83, 84, 96, 96, 97, 107, 110, 116, 116, 123, 124, 130, 137, 146, 153, 155, 158, 186, 194, 203, 217, 229, 232, 264, 272, 316, 329, 332, 352, 356, 358, 382, 398, 430, 452, 507, 658, 666, 674, 700, 701, 743, 789, 798, 816], "highest_longitudinal_frequency_at_gamma_cm-1": 830, "frequencies_at_zone_boundary_cm-1": {"q = (1, 0, 0)": [23, 33, 46, 54, 61, 63, 70, 72, 73, 77, 86, 96, 99, 100, 107, 109, 114, 118, 128, 131, 135, 144, 148, 152, 156, 158, 190, 193, 212, 223, 229, 240, 273, 279, 310, 332, 338, 354, 359, 361, 381, 402, 436, 457, 518, 658, 669, 697, 703, 719, 754, 786, 801, 825], "q = (0, 0, 1/2)": [29, 38, 44, 46, 62, 62, 70, 71, 74, 84, 84, 96, 97, 105, 108, 112, 115, 120, 126, 130, 135, 138, 152, 154, 164, 164, 193, 197, 212, 214, 231, 258, 266, 277, 312, 334, 338, 354, 356, 359, 390, 402, 435, 476, 506, 658, 667, 674, 700, 701, 778, 799, 806, 818], "q = (1, 0, 1/2)": [32, 38, 47, 51, 61, 61, 64, 70, 79, 80, 90, 97, 97, 101, 106, 109, 119, 120, 125, 131, 136, 140, 147, 156, 163, 168, 189, 198, 202, 231, 231, 248, 267, 284, 307, 334, 342, 355, 361, 362, 387, 395, 436, 455, 513, 658, 670, 692, 697, 708, 768, 794, 802, 820], "q = (1/2, 1/2, 1/2)": [42, 48, 52, 55, 60, 60, 71, 74, 78, 82, 87, 92, 100, 104, 106, 110, 116, 120, 123, 131, 139, 148, 152, 158, 173, 175, 184, 189, 199, 212, 227, 236, 249, 295, 320, 324, 338, 342, 368, 378, 382, 398, 435, 449, 501, 677, 679, 688, 703, 736, 765, 790, 798, 816], "q = (1/2, 1/2, 0)": [46, 49, 53, 58, 64, 68, 70, 72, 81, 86, 92, 96, 101, 105, 105, 110, 116, 118, 125, 132, 135, 144, 155, 166, 167, 175, 183, 192, 200, 216, 231, 236, 253, 277, 322, 337, 340, 341, 370, 377, 381, 401, 433, 449, 502, 674, 679, 689, 701, 743, 772, 790, 795, 816]}, "dispersion_cm-1": {"(ζ, 0, 0)": {"ζ = 0": [0, 0, 0, 49, 67, 69, 72, 73, 79, 84, 85, 96, 96, 99, 107, 111, 116, 119, 124, 130, 134, 146, 153, 155, 155, 161, 186, 194, 216, 219, 229, 241, 265, 272, 316, 332, 338, 356, 358, 365, 385, 399, 430, 459, 519, 658, 666, 700, 701, 718, 751, 789, 798, 826], "ζ = 1/2*": [15, 22, 38, 48, 64, 64, 70, 72, 77, 82, 85, 96, 98, 101, 107, 110, 115, 117, 126, 132, 135, 145, 153, 154, 156, 157, 188, 194, 213, 222, 229, 240, 272, 273, 313, 332, 338, 355, 360, 362, 383, 400, 433, 458, 518, 658, 668, 699, 702, 718, 752, 787, 800, 826], "ζ = 1": [23, 33, 46, 54, 61, 63, 70, 72, 73, 77, 86, 96, 99, 100, 107, 109, 114, 118, 128, 131, 135, 144, 148, 152, 156, 158, 190, 193, 212, 223, 229, 240, 273, 279, 310, 332, 338, 354, 359, 361, 381, 402, 436, 457, 518, 658, 669, 697, 703, 719, 754, 786, 801, 825]}, "(0, ζ, 0)": {"ζ = 0": [0, 0, 0, 63, 65, 71, 72, 78, 79, 83, 90, 96, 97, 104, 110, 111, 116, 117, 123, 124, 133, 137, 150, 155, 159, 185, 190, 194, 203, 217, 232, 241, 265, 287, 329, 329, 338, 352, 358, 371, 382, 398, 430, 452, 507, 661, 674, 697, 701, 743, 775, 789, 798, 816], "ζ = 1/2*": [45, 50, 55, 59, 61, 68, 70, 76, 77, 85, 91, 97, 101, 102, 108, 109, 116, 117, 129, 130, 136, 144, 155, 166, 167, 176, 182, 193, 199, 219, 229, 236, 253, 277, 321, 337, 340, 342, 370, 377, 381, 401, 433, 449, 502, 674, 681, 688, 701, 743, 772, 790, 795, 816], "ζ = 1": [23, 33, 46, 54, 61, 63, 70, 72, 73, 77, 86, 96, 99, 100, 107, 109, 114, 118, 128, 131, 135, 144, 148, 152, 156, 158, 190, 193, 212, 223, 229, 240, 273, 279, 310, 332, 338, 354, 359, 361, 381, 402, 436, 457, 518, 658, 669, 697, 703, 719, 754, 786, 801, 825]}, "(0, 0, ζ)": {"ζ = 0": [0, 0, 0, 49, 65, 69, 73, 74, 79, 84, 84, 96, 96, 100, 107, 112, 116, 121, 124, 130, 137, 146, 153, 155, 156, 159, 186, 202, 206, 224, 229, 264, 272, 280, 316, 331, 332, 356, 358, 359, 388, 399, 434, 477, 507, 658, 666, 674, 700, 702, 779, 798, 807, 819], "ζ = 1/4*": [18, 24, 36, 49, 57, 64, 72, 73, 79, 85, 85, 96, 96, 104, 107, 112, 115, 120, 125, 130, 136, 141, 153, 154, 161, 163, 190, 198, 209, 220, 230, 261, 269, 278, 314, 333, 334, 356, 357, 358, 389, 400, 435, 477, 506, 658, 667, 674, 700, 702, 778, 799, 807, 819], "ζ = 1/2": [29, 38, 44, 46, 62, 62, 70, 71, 74, 84, 84, 96, 97, 105, 108, 112, 115, 120, 126, 130, 135, 138, 152, 154, 164, 164, 193, 197, 212, 214, 231, 258, 266, 277, 312, 334, 338, 354, 356, 359, 390, 402, 435, 476, 506, 658, 667, 674, 700, 701, 778, 799, 806, 818]}}, "density_of_states": {"bin_width_cm-1": 50, "percent_of_modes": [5, 19, 18, 11, 7, 4, 7, 7, 3, 1, 2, 0, 0, 6, 3, 5, 2]}, "mean_frequency_cm-1": 284, "mean_frequency_by_element_cm-1": {"Rb": 89, "Bi": 97, "Se": 249, "O": 390, "F": 240}, "debye_temperature_of_the_mean_frequency_K": 544, "widest_gap_cm-1": 139, "branch_groups": [{"branches": 34, "range_cm-1": [0, 295], "kinetic_energy_percent": {"O": 34, "Se": 19, "Rb": 18, "Bi": 17, "F": 12}}, {"branches": 8, "range_cm-1": [307, 402], "kinetic_energy_percent": {"O": 68, "F": 22}}, {"branches": 1, "range_cm-1": [430, 438], "kinetic_energy_percent": {"O": 79, "Se": 20}}, {"branches": 1, "range_cm-1": [449, 477], "kinetic_energy_percent": {"O": 77, "Se": 21}}, {"branches": 1, "range_cm-1": [501, 519], "kinetic_energy_percent": {"O": 82, "Se": 16}}, {"branches": 6, "range_cm-1": [658, 780], "kinetic_energy_percent": {"O": 81, "Se": 18}}, {"branches": 2, "range_cm-1": [786, 807], "kinetic_energy_percent": {"O": 89, "Se": 11}}, {"branches": 1, "range_cm-1": [815, 830], "kinetic_energy_percent": {"O": 89, "Se": 10}}], "zero_point_energy_meV_per_atom": 52.8, "vibrational_free_energy_meV_per_atom": {"50 K": 52, "100 K": 48, "200 K": 32, "298 K": 6, "600 K": -110, "1000 K": -321}, "vibrational_entropy_J_per_K_mol_atoms": {"50 K": 4.0, "100 K": 10.6, "200 K": 21.0, "298 K": 28.7, "600 K": 44.2, "1000 K": 56.5}, "isochoric_heat_capacity_J_per_K_mol_atoms": {"50 K": 6.7, "100 K": 12.3, "200 K": 17.8, "298 K": 20.5, "600 K": 23.5, "1000 K": 24.4}, "isochoric_specific_heat_at_298_K_J_per_g_K": 0.366, "mean_on_site_force_constant_N_per_m": {"Rb": 46, "Bi": 172, "Se": 542, "O": 200, "F": 74}}, "ground_state": {"method": "r²SCAN", "program": "dft", "energy_above_hull_meV_per_atom": 0, "magnetic_order": "none"}, "notes_on_the_results": {"notes": ["The zone's boundary is listed only where a wave doubles the cell. The softest mode there has 38% of its kinetic energy on Bi, 21% on O, 18% on Rb and 15% on Se, and moves the atoms mostly along b. O moves furthest.", "The remaining notes are on the crystal's structure and ground state.", "Without spin–orbit coupling, a wide gap in r²SCAN of an oxide of Bi is typically within about 10% of the measured edge of absorption."]}, "run_times": {"this_property": ["r²SCAN single point, 65 runs (18 atoms, 48 k-points): 19 to 36 s each on 4 vCPUs (AMD EPYC), summing to 28 min.", "r²SCAN single point, 204 runs (36 atoms, 24 k-points): 10 to 25 s each on 16 vCPUs (AMD EPYC), summing to 58 min.", "r²SCAN DFPT permittivity and Born charges with their ground state (18 atoms, 36 k-points, further k-points of its own for the field's response): 30 s on 16 vCPUs (AMD EPYC).", "phonopy, phonon spectrum and thermal properties from given force constants (18 atoms): 7 s on 4 vCPUs (AMD EPYC).", "phonopy, phonon density of states from given force constants (18 atoms): 3 s on 4 vCPUs (AMD EPYC).", "phonopy, phonon dispersion from given force constants (18 atoms): 2 s on 4 vCPUs (AMD EPYC).", "Together these used 18 vCPU-hours."]}}